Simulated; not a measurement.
{"formula": "CrPTe", "space_group": "P2_13", "property": "refractive index and optical absorption", "method": {"name": "r²SCAN by independent particles, moved to HSE06's gap, without excitons, local fields, phonons or spin–orbit coupling", "program": "dft", "known_error": "We have no test on magnets, and in our tests on 54 other crystals with direct gaps over 1.2 eV, it missed the refractive index measured below the gap by 3% on average."}, "notes": ["In a magnet one shift for all transitions is crude, and those within an ion's own shell, which colour many such crystals, are missing. If p, d or f levels of Te form a band edge, spin–orbit coupling mixes them, which can brighten a weak or forbidden transition, though not one that parity forbids.", "HSE06 can open a false gap in a magnetic chalcogenide, pnictide or intermetallic compound of V, Cr, Fe, Co or Ni that is really a metal, or make a real gap far too wide: in one of our tests three times the measured one.", "The onsets share the error of HSE06's gap. In our tests on 44 magnetic insulators of 3d metals, HSE06 missed the measured gap, mostly an edge of absorption, by 0.7 eV on average, and was usually too wide.", "Coordinates of k are in the reciprocal axes of the conventional cell.", "The remaining notes are on the crystal's structure and ground state.", "r²SCAN can choose the wrong magnetic order, or give one to a crystal that really has none."], "caution": "Some of these results are doubtful; see the notes after them.", "structure": {"cell": {"a": 6.247}, "sites": [["Cr", "4a", 0.024, 0.024, 0.024], ["P", "4a", 0.6148, 0.6148, 0.6148], ["Te", "4a", 0.3833, 0.3833, 0.3833]], "relaxed_in": "r²SCAN", "starting_structure": "a guess, made by putting other elements into a known structure and scaling its cell"}, "values": {"refractive_index_at_long_wavelengths": 3.85, "electronic_permittivity": 14.8, "refractive_index_at_589_nm": 5.19, "abbe_number": null, "onset_of_direct_absorption_at_1_per_μm_eV": 1.68, "onset_above_band_gap_eV": 0.4, "onset_of_direct_absorption_at_10_per_μm_eV": 2.0, "direct_absorption_at_589_nm_per_μm": 26, "efficiency_of_an_ideal_solar_cell_0.5_μm_thick_by_direct_absorption_percent": 20.4}, "ground_state": {"method": "r²SCAN", "program": "dft", "energy_above_hull_meV_per_atom": 61, "magnetic_order": "ferromagnetic"}, "notes_on_the_results": {"notes": ["Every transition is moved up by 0.39 eV, which makes the least direct gap 1.68 eV, as in HSE06. The band gap in HSE06 is 1.28 eV, and without phonons nothing is absorbed between the two.", "The transition across r²SCAN's least direct gap, at a point near k = (0.36, 0.03, 0.31), is weak: its Kane energy 2|p|²/m is 0.56 eV, as a mean over polarisations. The first transition at that point whose mean Kane energy is 1 eV or more lies 0.57 eV higher.", "Up to 9 eV, the mean ε₂, smoothed, has peaks of 22 at 3.2 eV and 6.6 at 8.4 eV.", "Light of 589 nm lies above the direct gap, so the index there is the real part of a complex one, which we haven't tested and which can change fast with the wavelength. The index doesn't rise from 656 nm to 486, where it is 4.93 and 4.89, so it has no Abbe number.", "Sunlight (AM1.5G) offers 36.4 mA/cm² above the band gap of 1.28 eV, of which a film 500 nm thick on a mirror, with no reflection at its front, absorbs 22.8 by direct transitions. With only the radiative loss of a perfect absorber with that gap, a film's efficiency would be 20.4%. With so indirect a gap a real film also absorbs with a phonon's help, as silicon does, and could be far more efficient.", "The remaining notes are on the crystal's structure and ground state.", "Without a U, the gap in r²SCAN of a compound with moments on an open d shell can be several times too narrow."]}, "run_times": {"this_property": ["HSE06 single point with band energies (12 atoms, 32 k-points, bands at 3 k-points, spin-polarised): 81 s on 16 vCPUs (AMD EPYC).", "PBEsol+U single point, 6 runs (12 atoms, 3×3×3 k-mesh, spin-polarised): 7 to 23 s each on 4 vCPUs (AMD EPYC), summing to 1.7 min.", "PBEsol+U search for the lowest filling of the orbitals (12 atoms, 3×3×3 k-mesh, spin-polarised, light settings): 2.5 min on 4 vCPUs (AMD EPYC).", "HSE06 single point with band energies (12 atoms, 32 k-points, bands at 3 k-points, spin-polarised): 1.9 min on 16 vCPUs (AMD EPYC).", "r²SCAN single point with independent-particle optics, 2 runs (12 atoms, 250 k-points, spin-polarised): 72 s (1 k-point for the optics, 38 empty bands) and 14 min (68 empty bands) on 4 vCPUs (AMD EPYC).", "Together these used 2.2 vCPU-hours."]}}